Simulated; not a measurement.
{"title": "Infrared bands of the groups that end α-cristobalite SiO₂(101) with 2.4 OSiMe₃ and 2.4 OH per nm²", "sort": "a face's ending", "surface": "α-cristobalite SiO₂(101) with 2.4 OSiMe₃ and 2.4 OH per nm²", "series": [{"series": "faces that are ended with SiMe₃", "what_changes": "the surface", "here": "α-cristobalite SiO₂(101) with 2.4 OSiMe₃ and 2.4 OH per nm²"}], "method": {"structures": "The slab was cut from the bulk crystal, with two sheets of tetrahedra. Its lowest layers are held at the bulk's places, and their cut bonds are capped with H. Its top was annealed with the learned potential PET-MAD-S 1.6, and r²SCAN+rVV10 then chose among several forms. SiMe₃ took the place of H in half of the silanols. The groups are crowded, and this is one of several ways to place them. r²SCAN+rVV10 in our DFT code relaxed the slab. The periodic cell is 12.86 by 12.86 Å at 99°, with about 10 Å of vacuum along z. For this record each method relaxed all but the 40 held atoms again, in that same cell, by our quasi-Newton optimiser on VASP's forces, to 0.015 eV/Å unless a doubt says otherwise.", "dft": "Plane-wave PAW DFT in VASP 6.6.1, with a cutoff of 520 eV, the Γ point alone, Gaussian smearing of 0.01 eV, a dipole correction, and no spin unless a note says so. A value is r²SCAN+rVV10's unless it names another method.", "vibrations": "Each method's force constants are from central differences of its forces, at ±0.03 Å, or ±0.015 Å for an H on C, N, O, F or another H. Only the atoms whose positions are listed move: the top's ending groups, and usually the atoms that hold them. The others are held in place, and atoms that a translation of the slab relates share their constants.", "bands": "A band gathers nearby modes with one assignment, and gives their summed intensity and their mean wavenumber, weighted by the intensities of r²SCAN+rVV10's modes. Another method's modes, and those with every moving H replaced by D, are matched by overlap, and left out where that is poor. Modes under 300 cm⁻¹ aren't given, nor the slab's own, nor most that are dark because like groups move out of phase. A band's coupling is the kinetic energy that the held neighbours would have as free masses, as a share of its own. It's stated from 4%, where the band is less sure, and the band is left out from 8%, or from 30% for a ligand's own motion. Some that are given still lie among the slab's own phonons, and would mix with them.", "assignments": "Our code makes the assignments, by each bond's share of the potential energy and the bends' kinetic energies. Shares are rough for bends, and for bonds in a ring or a bridge, so a name with a share under half is unsure too. “On” lists a group's bonded neighbours, and a dash says nothing of a bond's order. Symmetric and antisymmetric compare a bridge's bonds to like atoms, and otherwise the like bonds of the atom that is named first. A skeletal bend changes the directions of the named atom's bonds to heavy atoms. Its share is scaled down above 1100 cm⁻¹, where such motion is mostly recoil. A group is called hydrogen-bonded if its H points towards a C, N, O or F within 2.2 Å, and weakly so within 2.6 Å. Those limits are 2.3 and 2.9 Å for a heavier chalcogen or halogen, and 1.8 and 2.05 Å for a hydride. A force constant is the Cartesian one between the bond's two atoms, along the bond, and not a valence one.", "intensities": "An intensity is the usual double-harmonic one, per mole of cells, for only the named directions of the field. The normal one is from the slope of the whole cell's dipole, so it includes the slab's screening, and is that for a field in the vacuum. The in-plane one sums both directions, from PBEsol's Born charges by perturbation theory, with no dipole correction. These are rough on so few k-points, and what their sum misses zero by is taken off the slab's own heavy atoms. ", "anharmonicity": "“With anharmonicity” is an estimate for stretches of H, which takes each bond as a Morse oscillator whose exponent is from DFT's forces at ±0.06 Å, with one exponent for all of a carbon's H. It's rough for hydrogen-bonded groups."}, "known_errors": ["Against 27 measured bands of groups on oxides and nitrides, mostly as powders or films, r²SCAN+rVV10's wavenumbers (with anharmonicity for stretches of H, and otherwise harmonic) are a median 1.5% off, or 27 cm⁻¹, with 11 too high. 25 are within 6%, and the worst is 9% off. Of 24 differences of 20 cm⁻¹ or more between like bands, 19 have the right sign, and their median error is 60%. 2 more measured bands couldn't be matched with a calculated one. 1 hadn't finished, and couldn't turn the verdict. That missed our marks, which were a median of 2.5%, nine in ten within 6%, four signs in five, and differences to 50%.", "Intensities weren't checked on surfaces. In 21 measured bands of 8 small gases, r²SCAN+rVV10's are a median 18% off, and lie between 0.7 and 1.6 times the measured ones, which are themselves unsure by 10 to 20%.", "On 10 structures, letting one more shell of atoms move moved the bands above 1200 cm⁻¹ by a median of under 0.1% (at most 0.9%), and moved or split the lower ones by a median 0.7% (at most 7.4%). The former's intensities of over 10 km/mol changed by a median of under 1% (at most 87%).", "On 10 structures, a cutoff of 800 eV with finer grids (or on a metal a finer k-mesh and semicore shells) moved the bands above 1200 cm⁻¹ by a median 0.4% (at most 0.9%), and moved or split the lower ones by a median 0.2% (at most 2.1%). The former's intensities of over 10 km/mol changed by a median 3% (at most 25%).", "Wavenumbers are unscaled, and are for this one structure at rest, with its periodic images moving in phase. Overtones, Fermi resonances, line widths, temperature, other conformers and sites, and coupling to groups that are held are all left out."], "on_this_surface": {"moving_atoms": "Si₁₂C₁₂H₄₀O₈", "modes_given": "124 of 216", "bands": [{"assignment": "O–H stretch of weakly hydrogen-bonded OH on Si", "at": "O99", "modes": 1, "harmonic_per_cm": {"r²SCAN+rVV10": 3794, "rev-vdW-DF2": 3665, "PBEsol": 3683}, "with_anharmonicity_per_cm": 3605, "harmonic_with_D_per_cm": 2763, "normal_intensity_km_per_mol": {"r²SCAN+rVV10": 19, "rev-vdW-DF2": 19, "PBEsol": 17}, "in_plane_intensity_km_per_mol": {"PBEsol": 140}, "bond_Å": {"r²SCAN+rVV10": 0.963, "rev-vdW-DF2": 0.973, "PBEsol": 0.973}, "force_constant_eV_per_Å2": 49.3, "hydrogen_bond": "2.49 Å from H to C"}, {"assignment": "O–H stretch of OH on Si", "at": "O97 O98 O100", "modes": 3, "harmonic_per_cm": {"r²SCAN+rVV10": 3790, "rev-vdW-DF2": 3657, "PBEsol": 3679}, "range_per_cm": [3786, 3800], "with_anharmonicity_per_cm": 3603, "harmonic_with_D_per_cm": 2761, "normal_intensity_km_per_mol": {"r²SCAN+rVV10": 18, "rev-vdW-DF2": 13, "PBEsol": 19}, "in_plane_intensity_km_per_mol": {"PBEsol": 640}, "bond_Å": {"r²SCAN+rVV10": 0.963, "rev-vdW-DF2": 0.974, "PBEsol": 0.974}, "force_constant_eV_per_Å2": 49.4}, {"assignment": "antisymmetric C–H stretch of CH₃ on Si", "at": "C107 C111 C115 C121 C125 C129 C135 C139 C143 C149 C153 C157", "modes": 24, "harmonic_per_cm": {"r²SCAN+rVV10": 3103, "rev-vdW-DF2": 3019, "PBEsol": 3041}, "range_per_cm": [3075, 3141], "by_field_per_cm": {"normal": 3097, "in_plane": 3106}, "with_anharmonicity_per_cm": 2976, "harmonic_with_D_per_cm": 2294, "normal_intensity_km_per_mol": {"r²SCAN+rVV10": 40, "rev-vdW-DF2": 33, "PBEsol": 18}, "in_plane_intensity_km_per_mol": {"PBEsol": 77}, "bond_Å": {"r²SCAN+rVV10": 1.093, "rev-vdW-DF2": 1.102, "PBEsol": 1.103}, "force_constant_eV_per_Å2": 30.2}, {"assignment": "symmetric C–H stretch of CH₃ on Si", "at": "C107 C111 C115 C121 C125 C129 C135 C139 C143 C149 C153 C157", "modes": 12, "harmonic_per_cm": {"r²SCAN+rVV10": 3019, "rev-vdW-DF2": 2940, "PBEsol": 2953}, "range_per_cm": [3003, 3028], "with_anharmonicity_per_cm": 2892, "harmonic_with_D_per_cm": 2170, "normal_intensity_km_per_mol": {"r²SCAN+rVV10": 16, "rev-vdW-DF2": 18, "PBEsol": 15}, "in_plane_intensity_km_per_mol": {"PBEsol": 20}, "bond_Å": {"r²SCAN+rVV10": 1.094, "rev-vdW-DF2": 1.103, "PBEsol": 1.103}, "force_constant_eV_per_Å2": 30.1}, {"assignment": "antisymmetric deformation of CH₃ on Si", "at": "C107 C111 C115 C121 C125 C129 C135 C139 C143 C149 C153 C157", "modes": 24, "harmonic_per_cm": {"r²SCAN+rVV10": 1450, "rev-vdW-DF2": 1410, "PBEsol": 1385}, "range_per_cm": [1424, 1470], "harmonic_with_D_per_cm": 1046, "normal_intensity_km_per_mol": {"r²SCAN+rVV10": 17, "rev-vdW-DF2": 17, "PBEsol": 22}, "in_plane_intensity_km_per_mol": {"PBEsol": 91}}, {"assignment": "umbrella of CH₃ on Si", "at": "C107 C111 C115 C121 C125 C129 C135 C139 C143 C149 C153 C157", "modes": 12, "harmonic_per_cm": {"r²SCAN+rVV10": 1264, "rev-vdW-DF2": 1236, "PBEsol": 1207}, "range_per_cm": [1257, 1280], "by_field_per_cm": {"normal": 1271, "in_plane": 1263}, "harmonic_with_D_per_cm": 1007, "normal_intensity_km_per_mol": {"r²SCAN+rVV10": 81, "rev-vdW-DF2": 65, "PBEsol": 90}, "in_plane_intensity_km_per_mol": {"PBEsol": 520}}, {"assignment": "antisymmetric Si–O stretch of O on two Si", "at": "O133", "modes": 1, "harmonic_per_cm": {"r²SCAN+rVV10": 1135, "rev-vdW-DF2": 1089, "PBEsol": 1109}, "harmonic_with_D_per_cm": 1137, "normal_intensity_km_per_mol": {"r²SCAN+rVV10": 580, "rev-vdW-DF2": 580, "PBEsol": 590}, "in_plane_intensity_km_per_mol": {"PBEsol": 90}, "bond_Å": {"r²SCAN+rVV10": 1.622, "rev-vdW-DF2": 1.637, "PBEsol": 1.632}, "force_constant_eV_per_Å2": 25.5}, {"assignment": "antisymmetric Si–O stretch of O on two Si", "at": "O105 O119 O147", "modes": 3, "harmonic_per_cm": {"r²SCAN+rVV10": 1071, "rev-vdW-DF2": 1027, "PBEsol": 1053}, "range_per_cm": [1043, 1080], "by_field_per_cm": {"normal": 1073, "in_plane": 1056}, "harmonic_with_D_per_cm": 1077, "normal_intensity_km_per_mol": {"r²SCAN+rVV10": 480, "rev-vdW-DF2": 430, "PBEsol": 420}, "in_plane_intensity_km_per_mol": {"PBEsol": 47}, "bond_Å": {"r²SCAN+rVV10": 1.626, "rev-vdW-DF2": 1.64, "PBEsol": 1.636}, "force_constant_eV_per_Å2": 25.6}, {"assignment": "Si–O stretch of OH on Si", "at": "O97 O98 O99 O100", "share_percent": 77, "mixed_with": "motion of the slab's own bonds (18%)", "modes": 4, "harmonic_per_cm": {"r²SCAN+rVV10": 956, "rev-vdW-DF2": 930, "PBEsol": 940}, "range_per_cm": [955, 964], "harmonic_with_D_per_cm": 935, "normal_intensity_km_per_mol": {"r²SCAN+rVV10": 48, "rev-vdW-DF2": 27, "PBEsol": 40}, "in_plane_intensity_km_per_mol": {"PBEsol": 280}, "bond_Å": {"r²SCAN+rVV10": 1.623, "rev-vdW-DF2": 1.636, "PBEsol": 1.63}, "force_constant_eV_per_Å2": 27.6}, {"assignment": "rock of CH₃ on Si", "at": "C107 C111 C115 C121 C125 C129 C135 C139 C143 C149 C153 C157", "share_percent": 62, "mixed_with": "bend of OH on Si (12%); antisymmetric Si–C stretch of CH₃ on Si (7%)", "modes": 14, "harmonic_per_cm": {"r²SCAN+rVV10": 859, "rev-vdW-DF2": 842, "PBEsol": 832}, "range_per_cm": [841, 882], "by_field_per_cm": {"normal": 875, "in_plane": 856}, "harmonic_with_D_per_cm": 752, "normal_intensity_km_per_mol": {"r²SCAN+rVV10": 300, "rev-vdW-DF2": 280, "PBEsol": 270}, "in_plane_intensity_km_per_mol": {"PBEsol": 1800}}, {"assignment": "bend of OH on Si", "at": "O99 O100", "share_percent": 42, "mixed_with": "rock of CH₃ on Si (25%)", "coupling_percent": 4, "modes": 2, "harmonic_per_cm": {"r²SCAN+rVV10": 844, "rev-vdW-DF2": 829, "PBEsol": 812}, "range_per_cm": [842, 848], "normal_intensity_km_per_mol": {"r²SCAN+rVV10": 29, "rev-vdW-DF2": 11, "PBEsol": 25}, "in_plane_intensity_km_per_mol": {"PBEsol": 120}}, {"assignment": "rock of CH₃ on Si", "at": "C107 C111 C115 C121 C125 C129 C135 C139 C143 C149 C153 C157", "share_percent": 57, "mixed_with": "antisymmetric Si–C stretch of CH₃ on Si (28%); skeletal bend at Si on three C and O (8%)", "modes": 8, "harmonic_per_cm": {"r²SCAN+rVV10": 765, "rev-vdW-DF2": 748, "PBEsol": 741}, "range_per_cm": [758, 777], "harmonic_with_D_per_cm": 624, "normal_intensity_km_per_mol": {"r²SCAN+rVV10": 9.2, "rev-vdW-DF2": 7.4, "PBEsol": 6.4}, "in_plane_intensity_km_per_mol": {"PBEsol": 270}}, {"assignment": "antisymmetric Si–C stretch of CH₃ on Si", "at": "C107 C111 C125 C135 C139", "share_percent": 45, "mixed_with": "rock of CH₃ on Si (34%)", "coupling_percent": 4, "modes": 3, "harmonic_per_cm": {"r²SCAN+rVV10": 693, "rev-vdW-DF2": 679, "PBEsol": 671}, "range_per_cm": [681, 714], "harmonic_with_D_per_cm": 558, "normal_intensity_km_per_mol": {"r²SCAN+rVV10": 1.5, "rev-vdW-DF2": 0.2, "PBEsol": 0.8}, "in_plane_intensity_km_per_mol": {"PBEsol": 58}, "bond_Å": {"r²SCAN+rVV10": 1.86, "rev-vdW-DF2": 1.871, "PBEsol": 1.864}, "force_constant_eV_per_Å2": 15.2}, {"assignment": "rock of CH₃ on Si", "at": "C107 C111 C115 C121 C125 C129 C135 C139 C143 C149 C153 C157", "share_percent": 46, "mixed_with": "antisymmetric Si–C stretch of CH₃ on Si (19%); motion of the slab's own bonds (18%)", "coupling_percent": 17, "modes": 9, "harmonic_per_cm": {"r²SCAN+rVV10": 679, "rev-vdW-DF2": 666, "PBEsol": 659}, "range_per_cm": [670, 699], "harmonic_with_D_per_cm": 529, "normal_intensity_km_per_mol": {"r²SCAN+rVV10": 2.5, "rev-vdW-DF2": 2.6, "PBEsol": 2.1}, "in_plane_intensity_km_per_mol": {"PBEsol": 890}}, {"assignment": "symmetric Si–C stretch of CH₃ on Si", "at": "C107 C111 C115 C121 C125 C129 C135 C139 C143 C149 C153 C157", "share_percent": 71, "mixed_with": "symmetric Si–O stretch of O on two Si (15%)", "coupling_percent": 11, "modes": 4, "harmonic_per_cm": {"r²SCAN+rVV10": 603, "rev-vdW-DF2": 582, "PBEsol": 587}, "range_per_cm": [597, 609], "harmonic_with_D_per_cm": 547, "normal_intensity_km_per_mol": {"r²SCAN+rVV10": 18, "rev-vdW-DF2": 15, "PBEsol": 17}, "in_plane_intensity_km_per_mol": {"PBEsol": 15}, "bond_Å": {"r²SCAN+rVV10": 1.86, "rev-vdW-DF2": 1.871, "PBEsol": 1.865}, "force_constant_eV_per_Å2": 15.2}], "strongest_left_out_for_their_coupling": ["skeletal bend at Si on three C and O", "torsion of OH on Si", "symmetric Si–O stretch of O on two Si"], "agreement": "rev-vdW-DF2's wavenumbers lie a mean 2.8% below r²SCAN+rVV10's, and it agrees on the order of 21 of 21 pairs of bands 20 to 200 cm⁻¹ apart. PBEsol's wavenumbers lie a mean 2.9% below r²SCAN+rVV10's, and it agrees on the order of 21 of 21 pairs of bands 20 to 200 cm⁻¹ apart.", "positions_Å": "Si73 5.10 7.23 11.02; Si74 1.39 10.42 11.05; Si75 8.87 4.07 11.01; Si76 12.55 0.88 11.04; Si81 5.32 12.06 11.60; Si82 16.49 2.51 11.60; Si83 9.00 8.85 11.63; Si84 12.77 5.74 11.62; O97 5.05 7.83 12.53; O98 1.43 11.06 12.54; O99 8.91 4.68 12.51; O100 12.45 1.49 12.54; H101 4.67 8.71 12.65; H102 1.08 11.95 12.67; H103 8.46 5.51 12.68; H104 12.07 2.36 12.66; O105 5.14 11.68 13.15; Si106 5.45 12.62 14.50; C107 7.27 12.63 14.89; H108 7.84 13.02 14.04; H109 7.46 13.30 15.74; H110 7.67 11.65 15.14; C111 4.93 14.37 14.11; H112 5.61 14.82 13.38; H113 3.92 14.41 13.70; H114 4.96 15.00 15.00; C115 4.44 11.86 15.87; H116 4.81 10.87 16.12; H117 4.47 12.47 16.78; H118 3.40 11.77 15.57; O119 12.55 5.41 13.17; Si120 12.69 6.43 14.49; C121 11.61 5.69 15.81; H122 11.66 6.24 16.75; H123 10.56 5.65 15.49; H124 11.92 4.66 16.01; C125 14.46 6.52 15.08; H126 15.13 6.82 14.27; H127 14.53 7.28 15.86; H128 14.82 5.58 15.49; C129 12.20 8.15 13.97; H130 12.87 8.50 13.18; H131 11.18 8.21 13.60; H132 12.30 8.85 14.80; O133 8.73 8.34 13.12; Si134 8.10 8.13 14.64; C135 9.36 8.70 15.88; H136 9.67 9.73 15.68; H137 8.92 8.67 16.88; H138 10.26 8.08 15.89; C139 6.55 9.14 14.88; H140 6.61 9.67 15.83; H141 6.40 9.87 14.08; H142 5.67 8.49 14.90; C143 7.65 6.34 14.87; H144 8.48 5.64 14.81; H145 7.20 6.23 15.87; H146 6.88 6.04 14.15; O147 16.25 1.99 13.10; Si148 16.04 2.67 14.61; C149 16.64 1.45 15.88; H150 17.72 1.34 15.88; H151 16.34 1.79 16.88; H152 16.19 0.47 15.73; C153 17.07 4.22 14.66; H154 16.74 4.96 13.92; H155 17.03 4.71 15.64; H156 18.11 3.98 14.44; C157 14.23 2.94 14.88; H158 14.04 3.34 15.88; H159 13.79 3.62 14.15; H160 13.70 1.98 14.80"}, "run_times": ["r²SCAN+rVV10 relaxation in VASP, after a rough warm-up in PBEsol (160 atoms): 520 s on 32 vCPUs (Intel Xeon).", "r²SCAN+rVV10 force constants and dipole derivatives by finite differences in VASP, after a rough warm-up in PBEsol, 20 runs (160 atoms): 2,438 to 9,677 s each on 32 vCPUs (AMD EPYC, Intel Xeon).", "rev-vdW-DF2 relaxation in VASP, after a rough warm-up in PBEsol (160 atoms): 1,088 s on 16 vCPUs (Intel Xeon).", "rev-vdW-DF2 force constants and dipole derivatives by finite differences in VASP, after a rough warm-up in PBEsol, 10 runs (160 atoms): 4,455 to 14,159 s each on 16 vCPUs (AMD EPYC, Intel Xeon).", "PBEsol relaxation in VASP, after a rough warm-up in PBEsol (160 atoms): 2,002 s on 16 vCPUs (Intel Xeon).", "PBEsol force constants and dipole derivatives by finite differences in VASP, after a rough warm-up in PBEsol, 10 runs (160 atoms): 2,705 to 5,050 s each on 16 vCPUs (AMD EPYC, Intel Xeon).", "PBEsol Born charges by perturbation theory in VASP, after a rough warm-up in PBEsol (160 atoms): 7,718 s on 16 vCPUs (AMD EPYC)."]}